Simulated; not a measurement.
{"what": "the Nb 3d, O 1s and Mo 3d XPS lines at a defect", "defect": "Nb in place of Al", "place": "2.1 Å from the electrode's outer plane at interface 1", "stack": "amorphous Al₂O₃ between Mo(110) electrodes with 6.2 more O per nm²", "series": ["XPS lines: Impurities in place of the oxide's cation at interface 1, in a stack of amorphous Al₂O₃ between Mo(110) electrodes with 6.2 more O per nm², by the element"], "model": "The clean cell has 259 atoms and an area of 112 Å², with sides of 10.3 and 10.9 Å. It repeats the electrode and the oxide with no vacuum, so it's a shorted capacitor with two interfaces, whose outer planes of metal are 19.3 Å apart. The electrode is 5 atomic planes of bcc Mo(110). It has r²SCAN's lattice. The oxide has 7 O atoms beyond its formula for each interface. So thin a glass lies partly in layers along the electrodes. The learned potential PET-MAD melted the oxide and cooled it over 19 ps to its bulk's density, with springs that kept the electrode whole and the layers from mixing. r²SCAN took one of 3 such stacks, in which less space charge was frozen than in the lowest, tried 14 local disturbances on it (none of the last round lowered it by over 0.06 eV), and relaxed its atoms and period. It is one model, and a real interface has many structures. A barrier comes from a straight line through the oxide's inner potentials, extended towards the metal, though in a glass they can bend. ", "method": "XPS binding energies by ΔSCF in VASP 6.6.1, with plane waves to 420 eV and PAW potentials, in the meta-GGA r²SCAN, the meta-GGA LAK and the GGA PBEsol, each self-consistent. A binding energy is the total energy with one core electron taken from one atom, less the ground state's, with the atoms held. The valence electrons relax about the hole. The hole is spherical and has no spin, and the other core electrons are frozen, so there are no multiplets, spin–orbit splittings, satellites or widths. The structures were relaxed beforehand in our DFT code's r²SCAN. The runs have the one k-point (¼, ¼, 0), 0.2 eV of Gaussian smearing and no spin. The electron goes to the Fermi level, so the cell stays neutral. The hole's periodic images are removed by this study's own model of a Gaussian charge between grounded plates, with the oxide's calculated optical permittivity. The metal's electrons screen the hole, partly on its own atom, whose gain is counted in the bands within about 1 eV of the Fermi level. Holes are made only in the metal and within about 5.5 Å of it, since in so small a cell a further one and its images can pull the oxide's conduction band down to the Fermi level. The defect has the lowest form that a search found near its site, from starts that were built by rule or proposed by learned potentials. It's named as it was built, and its bonds show what it became. Only a few of the added and near atoms have a hole. Most near ones were picked for a bond to an added atom or for the largest change of their potential in our DFT code, so they aren't typical. The Fermi level sets its charge. Its own images are removed by that model too, with the static permittivity and a charge that is fitted to the far atoms' levels. The PAW files are Al_GW, Mo_sv, Nb_sv and O. Where mixing didn't settle, a run went on by direct minimisation, and any error from FEXCP is that first try's.", "known_errors": "Against measurements, this study's HSE06 values (r²SCAN's at metals) were off on average by 0.32 eV (28.4%) in 55 shifts of atoms at interfaces or defects (with the right sign in 50 of the 51 of 0.3 eV or more), 0.33 eV (12.1%) in 16 shifts between layers (with the right sign in 16 of the 16 of 0.3 eV or more) and 0.42 eV (42% of a typical shift of 1 eV) in 38 lines counted from another element's or from a metal's Fermi level. Our marks are 25% with nine right signs in ten for each of the first two groups, and 0.5 eV for the third. By those, the first misses. Without GeO₂'s values, whose miss led us to change Ge's PAW file, the first group was 0.29 eV (26.6%) off, and the first misses. 49 more measured values have no calculated one. A measured peak's assignment to a bonding is itself often inferred, and some were measured on another shell, as Ga's and Ge's 3d. Of the shifts in the first two groups, O's 12 were 0.50 eV (32.1%) off. As a test of the frozen core, HSE06's shifts between gas molecules were set against all-electron ΔSCF in PySCF: Nb 3d wasn't tested; O 1s was, on average over 15 shifts, 0.02 eV (1%) off; Mo 3d was, in one shift, 0.33 eV (7%) too large. The oxide's binding energies include this model's interface dipole, and are probably too high: against 18 measurements, such stacks' barriers for electrons in our DFT code's HSE06 were 0.8 eV off on average (25%) with oxidised interfaces and 1.3 eV (42%) with stoichiometric ones, mostly too low. In r²SCAN, in two stacks on Ru, a 4 × 4 mesh of k-points lowered the metal's line by 0.12 to 0.13 eV, which can be most of a metal atom's shift, and six of the oxide's by up to 0.06 eV (6% of a shift of 1 eV). In four stacks, twice the area moved eight of the oxide's lines by −0.07 to +0.12 eV. It raised most those whose hole draws part of an electron into the oxide, as happens where the barrier is low. ", "notes": ["A hole within 3.5 Å of the metal can take much of an electron from it. Its value is then that of this well-screened state, which lies up to about 1 eV under the poorly screened one, may hold only part of the line's intensity, and doesn't count in a mean line. That is so in r²SCAN, LAK and PBEsol for Nb260 with the defect."], "conventions": "A shift is positive where the binding energy is higher, and counts from a layer's mean line in the clean stack: O 1s from that of the amorphous Al₂O₃ and Mo 3d from that of the electrode. A mean line is that of the layer's regular inner atoms, with their mean initial state and the mean screening of up to three of them. In the oxide they are those 3 to 5.5 Å from the metal, which screens them more than it would a thick film, and so unevenly that this zero is uncertain by a few tenths of an eV. A shift's initial-state part is that of the core's Kohn–Sham level in the ground state, and its final-state part is the rest, which comes from how the hole is screened. Each binding energy is calculated as a difference from the same line in a gas, and put on an absolute scale by the measured O 1s at 539.9 eV in H₂O (as given in Huang, J. Chem. Theory Comput., 20, 7990, 2024) and Mo 3d₅/₂ at 233.9 eV in Mo(C₅H₅)₂H₂ (as given in Wiebelhaus, Inorg. Chem.). A shift uses no measured value. Bader charges are our DFT code's, in r²SCAN, without the hole. Atoms keep their numbers in the clean stack. A depth counts from the plane that divides two layers, which an interface's own atoms can lie on either side of. Added atoms follow the last. A change is an atom's binding energy with the defect, less its own in the clean stack. Places in Å count from the defect's centre, with z across the layers.", "mean_lines_of_the_clean_stack": [{"line": "Mo 3d", "layer": "electrode", "inner_atoms": 16, "of_which_a_hole_counts_in_the_mean": 1, "shift_eV": "the zero", "Mo 3d₅/₂ binding energy from the Fermi level, eV": {"r²SCAN": 228.07, "LAK": 228.12, "PBEsol": 228.13}, "standard_deviation_of_their_initial_state_shifts_in_PBEsol_eV": 0.01}, {"line": "O 1s", "layer": "amorphous Al₂O₃", "inner_atoms": 34, "of_which_a_hole_counts_in_the_mean": 3, "shift_eV": "the zero", "O 1s binding energy from the Fermi level, eV": {"r²SCAN": 531.95, "LAK": 531.96, "PBEsol": 531.96}, "standard_deviation_of_their_initial_state_shifts_in_PBEsol_eV": 0.45, "part of the line that is screening by the other layers, in the continuum model, eV": -0.55}], "the_same_atoms_in_the_clean_stack": [{"atom": "O251", "place": "1.3 Å outside the electrode's outer plane at interface 1", "bonds_angstrom": {"Al113": 1.884, "Mo67": 2.075, "Mo70": 2.108, "Mo66": 2.227}, "bader_charge": -1.36, "O 1s shift, eV": {"r²SCAN": -1.12, "LAK": -1.32, "PBEsol": -0.85}, "parts_of_PBEsol's_shift_eV": {"initial_state": 0.74, "final_state": -1.59}, "O 1s binding energy from the Fermi level, eV": {"r²SCAN": 530.83, "LAK": 530.64, "PBEsol": 531.11}}, {"atom": "Mo80", "place": "in the electrode's outer plane at interface 1", "bonds_angstrom": {"O247": 2.18, "O165": 2.543, "Mo79": 2.597, "Mo64": 2.676, "Mo67": 2.679, "Mo76": 2.707, "Mo71": 2.81, "Mo49": 2.873, "Mo59": 3.012, "Mo78": 3.053, "Mo54": 3.206}, "bader_charge": 0.24, "Mo 3d shift, eV": {"r²SCAN": 0.13, "LAK": 0.12, "PBEsol": 0.1}, "parts_of_PBEsol's_shift_eV": {"initial_state": 0.23, "final_state": -0.13}, "Mo 3d₅/₂ binding energy from the Fermi level, eV": {"r²SCAN": 228.2, "LAK": 228.24, "PBEsol": 228.23}}], "with_the_defect": [{"place": "2.1 Å into the amorphous Al₂O₃ from the electrode's outer plane at interface 1", "new_bonds_angstrom": {"Mo80–Nb260": 3.13, "O97–Nb260": 2.02, "O150–Nb260": 2.11, "O214–Nb260": 2.15, "O227–Nb260": 2.07, "O251–Nb260": 2.04}, "broken_bonds_angstrom": {"Mo71–O247": 3.01, "Mo80–O165": 3.09}, "atoms_with_a_hole": [{"atom": "Nb260", "which": "added", "place": "2.1 Å into the amorphous Al₂O₃ from the electrode's outer plane at interface 1", "bonds_angstrom": {"O97": 2.022, "O251": 2.045, "O227": 2.073, "O150": 2.112, "O214": 2.147, "Mo80": 3.128}, "bader_charge": 2.04, "Nb 3d binding energy from the Fermi level, less that of gaseous NbF₅ from the vacuum, eV": {"r²SCAN": -12.87, "LAK": -12.92, "PBEsol": -12.43}, "its_gain_of_electrons_with_the_hole_in_r²SCAN": 0.77}, {"atom": "O251", "which": "bonded to the added Nb", "place": "1.3 Å outside the electrode's outer plane at interface 1", "bonds_angstrom": {"Nb260": 2.045, "Mo67": 2.094, "Mo66": 2.125, "Mo70": 2.162}, "bader_charge": -1.2, "O 1s shift, eV": {"r²SCAN": -0.91, "LAK": -1.13, "PBEsol": -0.64}, "parts_of_PBEsol's_shift_eV": {"initial_state": 1.23, "final_state": -1.87}, "O 1s binding energy from the Fermi level, eV": {"r²SCAN": 531.04, "LAK": 530.83, "PBEsol": 531.32}, "change_eV": {"r²SCAN": 0.21, "LAK": 0.19, "PBEsol": 0.22}, "parts_of_PBEsol's_change_eV": {"initial_state": 0.5, "final_state": -0.28}}, {"atom": "Mo80", "which": "bonded to the added Nb", "place": "in the electrode's outer plane at interface 1", "bonds_angstrom": {"O247": 2.143, "Mo71": 2.641, "Mo67": 2.669, "Mo79": 2.68, "Mo49": 2.765, "Mo64": 2.803, "Mo78": 3.094, "Mo54": 3.124, "Nb260": 3.128, "Mo59": 3.167}, "bader_charge": 0.24, "Mo 3d shift, eV": {"r²SCAN": 0.01, "LAK": 0.01, "PBEsol": -0.02}, "parts_of_PBEsol's_shift_eV": {"initial_state": 0.12, "final_state": -0.14}, "Mo 3d₅/₂ binding energy from the Fermi level, eV": {"r²SCAN": 228.08, "LAK": 228.13, "PBEsol": 228.11}, "change_eV": {"r²SCAN": -0.12, "LAK": -0.11, "PBEsol": -0.12}, "parts_of_PBEsol's_change_eV": {"initial_state": -0.11, "final_state": -0.01}}], "near_atoms_angstrom": {"Nb260": [0.0, 0.0, 0.0], "O97": [0.26, 1.6, 1.21], "O251": [1.89, -0.04, -0.78], "O227": [-1.66, -0.46, 1.15], "O150": [-0.38, -1.9, -0.84], "O214": [0.71, -1.13, 1.68], "Mo67": [0.99, 1.15, -2.25], "Mo71": [-1.45, -0.91, -2.29], "Mo70": [1.32, -1.63, -2.13], "Al222": [-0.9, -1.72, 2.36], "Mo80": [-1.61, 1.72, -2.06], "Al225": [-2.94, 0.68, 0.89], "Al226": [2.3, -0.85, 2.37], "O168": [2.89, 0.7, 1.73], "Al142": [1.86, 2.22, 1.88], "O247": [-3.22, 1.03, -0.82], "Al217": [-0.57, 3.21, 1.56]}, "PBEsol's initial-state changes of the near atoms' lines, with no hole, eV": {"O97 1s": 0.29, "O251 1s": 0.5, "O227 1s": 0.18, "O150 1s": 0.31, "O214 1s": -0.03, "Mo67 3d": -0.17, "Mo71 3d": -0.25, "Mo70 3d": 0.03, "Al222 2p": -0.13, "Mo80 3d": -0.11, "Al225 2p": -0.09, "Al226 2p": -0.09, "O168 1s": -0.05, "Al142 2p": 0.01, "O247 1s": -0.28, "Al217 2p": 0.02}}], "agreement_of_the_functionals_on_the_changes": {"margin": 0.1, "all methods": {"on_each_atom's_sign": {"agree": 2, "disagree": 0}, "on_each_pair's_order": {"agree": 1, "disagree": 0}}, "LAK against r²SCAN": {"on_each_atom's_sign": {"agree": 2, "disagree": 0}, "on_each_pair's_order": {"agree": 1, "disagree": 0}, "mean_difference": -0.005, "mean_absolute_difference_as_percent_of_the_mean_size": 9.1, "mean_absolute_difference_in_changes_between_atoms_as_percent_of_their_mean_size": 9.1}, "PBEsol against r²SCAN": {"on_each_atom's_sign": {"agree": 2, "disagree": 0}, "on_each_pair's_order": {"agree": 1, "disagree": 0}, "mean_difference": 0.005, "mean_absolute_difference_as_percent_of_the_mean_size": 3.0, "mean_absolute_difference_in_changes_between_atoms_as_percent_of_their_mean_size": 3.0}}, "median minutes for one hole on 32 CPUs, with each functional starting from the last one's orbitals": {"PBEsol": 11.2, "r²SCAN": 6.8, "LAK": 6.6}, "run_times": ["single points of the ground state in VASP, in PBEsol, then r²SCAN, then LAK, 2 runs (259 atoms): 910 to 945 s each on 32 vCPUs (AMD EPYC).", "single points with a core hole in VASP, in PBEsol, then r²SCAN, then LAK, 9 runs (259 atoms): 802 to 1,702 s each on 32 vCPUs (AMD EPYC, Intel Xeon)."]}